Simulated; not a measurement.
{"formula": "Li2(SH)(SeH)", "space_group": "Pmc2_1", "property": "refractive index and optical absorption", "method": {"name": "r²SCAN by independent particles, moved to HSE06's gap, without excitons, local fields, phonons or spin–orbit coupling", "program": "dft", "known_error": "In our tests on 54 crystals with direct gaps over 1.2 eV, it missed the refractive index measured below the gap by 3% on average, while Abbe numbers were about a quarter too high, and absorption near the edge was often only half the measured."}, "notes": ["The remaining notes are on the crystal's structure and ground state.", "The gap in r²SCAN is typically 20 to 30% too narrow, by our tests."], "structure": {"cell": {"a": 6.23, "b": 4.125, "c": 7.956}, "sites": [["Li", "4c", 0.2576, 0.0028, 0], ["H", "2a", 0, 0.5002, 0.3041], ["H", "2b", 0.5, 0.3564, 0.7472], ["Se", "2a", 0, 0.4967, 0.4882], ["S", "2b", 0.5, 0.0304, 0.749]], "relaxed_in": "r²SCAN", "starting_structure": "a calculated one, made by putting other elements into a structure from the Materials Project or the Crystallography Open Database and relaxing it with the learned potential PET-OMat"}, "values": {"refractive_index_at_long_wavelengths": 1.8, "electronic_permittivity": 3.24, "refractive_index_at_589_nm": 1.84, "refractive_index_at_589_nm_by_polarisation": {"along a": 1.81, "along b": 1.83, "along c": 1.88}, "birefringence_at_long_wavelengths": 0.072, "birefringence_at_589_nm": 0.073, "abbe_number": 29, "onset_of_direct_absorption_at_1_per_μm_eV": 4.61, "onset_above_band_gap_eV": 0.46, "onset_of_direct_absorption_at_10_per_μm_eV": 6.13, "direct_absorption_at_589_nm_per_μm": 0, "efficiency_of_an_ideal_solar_cell_0.5_μm_thick_by_direct_absorption_percent": 0.0}, "ground_state": {"method": "r²SCAN", "program": "dft", "energy_above_hull_meV_per_atom": 2, "magnetic_order": "none"}, "notes_on_the_results": {"notes": ["Every transition is moved up by 0.66 eV, which makes the least direct gap 4.14 eV, as in HSE06. That is also its band gap.", "The transition across r²SCAN's least direct gap, at Γ, is weak: its Kane energy 2|p|²/m is 0.72 eV, as a mean over polarisations (2.2 along a, 0.00 along b and 0.00 along c). The first transition at that point whose mean Kane energy is 1 eV or more lies 1.68 eV higher.", "Direct absorption that is under 1 per μm, but can still matter in a thick piece, begins at the least direct gap of 4.14 eV.", "Some polarisation reaches 1 per μm at 4.19 eV, and at 5.14 eV all of them do, a spread of 0.95 eV. By axis, it is first reached at 4.19 eV along a, 5.14 eV along b and 5.10 eV along c.", "Up to 11 eV, the mean ε₂, smoothed by 0.1 eV, has peaks of 7.1 at 7.3 eV and 6.8 at 8.8 eV.", "The onsets share the error of HSE06's gap. In our tests on crystals other than halides to which it gave 4 to 6 eV, HSE06 missed 14 measured band gaps by 0.4 eV on average, nearly always too narrow, and 28 edges of absorption by as much, either way."]}, "run_times": {"this_property": ["HSE06 single point with band energies (12 atoms, 45 k-points, bands at 3 k-points): 15 s on 16 vCPUs (Intel Xeon).", "r²SCAN single point with independent-particle optics (12 atoms, 90 k-points, 45-point k-mesh for the optics, 72 bands, k·p interpolation between the k-points): 58 s on 4 vCPUs (Intel Xeon).", "r²SCAN single point with independent-particle optics (12 atoms, 90 k-points, 1 k-point for the optics, 21 empty bands): 13 s on 4 vCPUs (Intel Xeon).", "Together these used 8.7 vCPU-minutes."]}}